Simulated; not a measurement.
{"formula": "LiMn3S4F2", "space_group": "P-3m1", "property": "orbital make-up of the electronic states", "method": {"name": "r²SCAN+rVV10, with Löwdin's projections of the states", "program": "our DFT code", "known_error": "In our tests on 61 crystals, our DFT code and VASP agreed within 0.05 eV on a centre and 1 point on a share nine times in ten, but another choice of orbitals often changes a share by 10 to 60% of itself, and typically moves a centre by 0.1 eV, or by 0.3 for an early metal's d and 0.7 for a metal's p."}, "notes": ["Our DFT code projects the states on free atoms' orbitals, made orthogonal by Löwdin's method, and our own script averages over energy, so counts and shares are approximate.", "A shell's centre is the mean energy of the middle 80% of its filled states, over all its element's atoms, and its marks are the means around their 10% and 90% points. Its count includes its share of the bonds, so a formally empty shell has one too.", "What a shell has below the lowest energy that is counted, as in the 2s bands of N, O and F, is left out, so its count can be short.", "Energies are from the Fermi level, and states are counted down to −12 eV. A shell may have gaps between its marks, so its centre is a mean and needn't be a level. Weight in a distant band can pull a mark far out, and the centre too.", "Densities of states are of both spins, and are converged to about 5%, except beside narrow peaks and in dips. Those at the Fermi level are averaged over about 0.1 eV, so beside a steep edge they take in its tail.", "The rest of the states lies in shells that aren't named, such as most elements' outer s, or in no orbital, as between the atoms. Most metals' empty p shells aren't projected on, so their neighbours' counts and shares take in part of that weight.", "The remaining notes are on the crystal's structure and ground state.", "Without a U, r²SCAN+rVV10 can turn an insulating sulfide or selenide with moments into a metal, as r²SCAN did GaV₄S₈ in our tests, though most such metals had no gap in HSE06 either.", "r²SCAN+rVV10 can give a metal moments that are too large, or that the real one lacks, and can choose the wrong order."], "caution": "The crystal's structure or ground state is in some doubt; see the notes after the results.", "structure": {"cell": {"a": 3.396, "c": 15.837}, "sites": [["Li", "1a", 0, 0, 0], ["Mn", "1b", 0, 0, 0.5], ["Mn", "2c", 0, 0, 0.197], ["S", "2d", "1/3", "2/3", 0.1055], ["S", "2d", "1/3", "2/3", 0.4185], ["F", "2d", "1/3", "2/3", 0.7438]], "relaxed_in": "r²SCAN+rVV10", "starting_structure": "a calculated one, made by putting other elements into a structure from the Materials Project or the Crystallography Open Database and relaxing it with the learned potential PET-OMat"}, "values": {"filled_shells": {"Mn 3d": {"electrons_per_atom": 5.2, "centre_eV": -3.42, "lower_mark_eV": -5.6, "upper_mark_eV": -1.6}, "S 3p": {"electrons_per_atom": 4.7, "centre_eV": -3.38, "lower_mark_eV": -5.6, "upper_mark_eV": -1.2}, "F 2p": {"electrons_per_atom": 5.7, "centre_eV": -5.91, "lower_mark_eV": -6.7, "upper_mark_eV": -3.6}}, "states_at_the_fermi_level_per_eV_per_atom": 0.23, "mean_states_per_eV_per_atom_in_ranges_from_the_fermi_level": {"−1.5 to 0 eV": 0.29, "−0.3 to 0 eV": 0.3, "0 to 0.3 eV": 0.23, "0 to 1.5 eV": 0.38}, "shares_at_the_fermi_level_percent": {"S 3p": 58, "Mn 3d": 34, "F 2p": 5, "the rest": 3}, "states_at_the_fermi_level_per_eV_per_atom_of_its_element": {"Mn 3d": 0.26, "S 3p": 0.33, "F 2p": 0.058}}, "ground_state": {"method": "r²SCAN+rVV10", "program": "our DFT code", "energy_above_hull_meV_per_atom": 176, "magnetic_order": "ferromagnetic", "kind_of_order_is_decided_in_this_method": false}, "notes_on_the_results": {"notes": ["Within 1.5 eV of the Fermi level the density of states, per eV and atom and averaged over about 0.1 eV, is highest (0.55) at +1.20 eV. Within 1.5 eV of the Fermi level it is lowest (0.17) at −0.35 eV.", "The remaining notes are on the crystal's structure and ground state.", "The crystal's relaxation moved far from the starting structure.", "The magnetic order is undecided, since the lowest states are too close to rank with confidence.", "The Mn ions lie on a symmetry axis and, by a rough count from the net moment, may have their d level partly filled, and no run started from a Jahn–Teller distortion that alternates from ion to ion. So r²SCAN+rVV10 could have missed a gap that needs such a distortion, or an order of the orbitals or charges."]}, "run_times": {"this_property": ["Our DFT code, r²SCAN+rVV10 single point with density of states (10 atoms, 432 k-points, 2,420-point k-mesh for the density of states, spin-polarised): 54 s on 16 vCPUs (Intel Xeon)."]}}